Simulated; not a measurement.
{"formula": "La2(SO4)3", "space_group": "R-3c", "property": "lattice thermal conductivity", "of": {"temperature_K": 600}, "method": {"name": "the phonons' Boltzmann equation with three-phonon, four-phonon and isotope scattering, and wave-like tunnelling between branches, on forces from r²SCAN", "program": "The DFT code, phono3py 4.13 and FourPhonon 1.3, with our own scripts for the force constants", "known_error": "In our tests near 300 K, some in PBEsol, crystals that were too anharmonic for this method or had imaginary modes came out at 0.3 to 4 times the measured value."}, "notes": ["The crystal is taken as perfectly ordered, and any mixing of its elements on one kind of site, as in a solid solution, would usually lower the conductivity, and greatly if their masses differ widely.", "An element's sites are numbered in the order in which the structure lists them.", "Wavevectors q are in the reciprocal axes of the conventional cell.", "The remaining notes are on the crystal's structure and ground state.", "The gap in r²SCAN is typically 20 to 30% too narrow, by our tests."], "caution": "Some of these results are doubtful; see the notes after them.", "structure": {"cell": {"a": 9.681, "c": 24.652}, "sites": [["La", "12c", 0, 0, 0.1412], ["S", "18e", 0.2809, 0, 0.25], ["O", "36f", 0.0351, 0.2266, 0.9091], ["O", "36f", 0.0233, 0.2053, 0.2016]], "relaxed_in": "r²SCAN", "starting_structure": "a calculated one from the Materials Project"}, "values": {"conductivity_W_per_m_K": null}, "ground_state": {"method": "r²SCAN", "program": "dft", "energy_above_hull_meV_per_atom": 42, "magnetic_order": "none"}, "notes_on_the_results": {"notes": ["The conductivity isn't settled, since at 600 K the calculated widths of its phonons are on average 62.5% of their frequencies, counting none as over 100%, and we trust this perturbation theory only up to 8%. Without four-phonon scattering, whose calculated rates are unsure once they are so high, the mean width would be 21.1%. The fitted force constants give no imaginary phonon.", "The solution itself came to 1.97 W/(m K), as a mean over directions. That and the figures below may be far off, and count as no values. In our tests, crystals that were too anharmonic mostly came out at 0.4 to 0.9 times their measured conductivities, but CuI at 4 times. The force constants were fitted to the forces in 44 randomly displaced supercells, with Born charges found by perturbation theory with r²SCAN.", "By direction, the solution came to 1.90 W/(m K) in the plane of a and b, and 2.13 along c.", "The heat capacity is 1.81 MJ/(m³ K). In displacements as large as classical thermal motion's, the cubic forces are 18% of the harmonic ones. The strongest bonds set that figure, which says little of a loosely held atom. Over all the modes, most of which carry little heat, the phonons' widths are on average 62.5% of their frequencies, and would be 21.1% without four-phonon scattering. Four-phonon collisions make 65% of the scattering of those that carry the heat.", "Half of the heat is carried by phonons below 223 cm⁻¹, and nine tenths below 265, in a spectrum that reaches 1244 and whose widest gap runs from 636 to 1043. Half is carried by free paths of over 0.12 nm, in modes that hold 2.9% of the heat capacity. Half is carried by phonons that are faster than 2.1 km/s, and half by those that live longer than 0.08 ps. These medians follow whichever modes still carry the heat, so more scattering can raise them.", "By frequency, 44% of the heat is carried below 200 cm⁻¹, and from there, in steps of 100 cm⁻¹, the shares are 49, 0, 1 and 1%, with 5% above 600. By branch, counted from the lowest at each wavevector, the first 6 carry 3, 1, 0, 0, 0 and 0%, and the other 96 together 96%.", "These are the 8 modes with the largest shares of the heat on this mesh of 225 wavevectors, each with its number of equivalent wavevectors, its frequency, speed and lifetime, and their joint share: branch 48 at q = (1/5, 2/5, 1/3), ×12, 248 cm⁻¹, 2.6 km/s, 0.19 ps, 2.9%; branch 48 at q = (1/5, 1/5, 2/3), ×12, 258 cm⁻¹, 2.7 km/s, 0.16 ps, 2.7%; branch 48 at q = (1/5, 1/5, 1), ×12, 250 cm⁻¹, 2.8 km/s, 0.14 ps, 2.4%; branch 48 at q = (1/5, 1/5, 4/3), ×12, 245 cm⁻¹, 2.5 km/s, 0.13 ps, 1.7%; branch 32 at q = (1/5, 1/5, 4/3), ×12, 132 cm⁻¹, 3.6 km/s, 0.06 ps, 1.6%; branch 47 at q = (1/5, 1/5, 4/3), ×12, 242 cm⁻¹, 1.8 km/s, 0.22 ps, 1.6%; branch 48 at q = (0, 2/5, 2/3), ×6, 247 cm⁻¹, 3.4 km/s, 0.12 ps, 1.5%; branch 48 at q = (1/5, 2/5, 2/3), ×12, 241 cm⁻¹, 2.6 km/s, 0.08 ps, 1.3%. The modes nearest Γ also stand for the longer waves that the mesh misses, so their shares, and those of the lowest frequencies, depend on the mesh. The four-phonon rates are sampled at random, so the lifetime and share of a mode that is scattered mostly that way can be far off.", "It would be 5% higher without four-phonon scattering, the same with one isotope of each element, and the same by relaxation times. Tunnelling between modes gives 99% of it, or 2.0 W/(m K), which is left out of the shares of the heat above. In grains of 100 nm, whose walls scatter every phonon, it is 1.97 W/(m K), or 100% as much. That includes 2.0 W/(m K) of tunnelling, which was calculated again with the walls' scattering added to the modes' widths. Of the heat in those grains, tunnelling aside, half is carried below 223 cm⁻¹ and nine tenths below 265, and the lowest three branches carry 4%. With tunnelling, the conductivity within such a grain is 1.90 W/(m K) along a, 1.90 along b and 2.13 along c. Tunnelling isn't calculated again for the mean values without four-phonon scattering and with one isotope of each element, but is held at 2.0 W/(m K).", "By the fitted force constants, the lowest optical mode at Γ is 28 cm⁻¹, with 89% of its kinetic energy on O (64% on O2 and 24% on O1) and 10% on La; and the lowest mode of the waves that double the cell, at q = (1/2, 0, 1/2), is 23 cm⁻¹, with 58% of its kinetic energy on O (32% on O2 and 26% on O1), 22% on La and 20% on S. Under 40 cm⁻¹ the fit can be off by tens of cm⁻¹, and can hide a weak instability. A mode can be low because its atoms are heavy, so these shares needn't show which atom is held most loosely.", "At 600 K its phonons are strongly damped. Heat then also shifts their frequencies, which is left out, and can change the value by a third or more. The widths and the four-phonon share may be too high, and the conductivity too low, since the crystal has stiff bonds, with phonons up to 1244 cm⁻¹, and where such bonds swing, as in a molecular ion, this method can overstate four-phonon scattering.", "In its harmonic spectrum, by frozen waves, a mode at Γ or on the zone's boundary is too soft, beside the calculation's noise, to be sure of its frequency or that it's real.", "The remaining notes are on the crystal's structure and ground state.", "The crystal lies 42 meV per atom above another structure of this formula, one built by analogy with a form of Pr₂S₃O₁₂, in space group C2/c."]}, "run_times": {"this_property": ["Drawing of randomly displaced supercells: 2 s on 4 vCPUs (AMD EPYC).", "r²SCAN single point, 48 runs: from 11 s (102 atoms, 2 k-points) to 55 s (136 atoms, 4 k-points) on 16 vCPUs, summing to 19 min.", "r²SCAN DFPT permittivity and Born charges with their ground state (34 atoms, 16 k-points, further k-points of its own for the field's response): 41 s on 4 vCPUs (Intel Xeon 6975P-C).", "phono3py and FourPhonon, phonon Boltzmann transport with three-phonon scattering and randomly sampled four-phonon processes, after a fit of force constants to given forces (34 atoms, 225 three-phonon q-points): 7.8 min on 16 vCPUs (AMD EPYC).", "Together these used 7.2 vCPU-hours."]}}